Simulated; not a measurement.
{"formula": "TlCu6O8Cl", "space_group": "Fm-3m", "property": "relaxed structure and formation energy", "method": {"name": "r²SCAN", "program": "dft", "known_error": "On oxides and halides in our tests, it missed measured formation enthalpies by 0.07 eV per atom and volumes by 1% on average. Its competing phases and elements may have used any of our builds. Put on one zero, their energies agreed within 0.13 meV per atom in nine of ten, but about one magnetic run in fifty ended in another state."}, "notes": ["A learned potential took the relaxation's first steps, and DFT finished it. No distortion of lower symmetry was looked for, except any that an order of spins or orbitals brings, so the crystal may be unstable against one.", "The values with spin–orbit coupling rest on a further run, with no atom moved and the spins started along c. All the others leave it out.", "The hull is built from a list of measured and predicted phases of these elements, in the same method. Most of those were relaxed by a learned potential and then loosely by DFT, which in a few left the potential's cell as it was.", "In our tests the cohesive energies of 22 transition metals missed by 0.4 eV per atom on average, and a compound carries its elements' errors in proportion.", "Without spin–orbit coupling, which lowers free atoms of Tl, Pb, Bi and Po, the cohesive energy is too high.", "The states at the Fermi level are averaged over about 0.1 eV.", "The formation energy is relative to hcp Tl, fcc Cu, Cl₂ molecules and O₂ molecules.", "Our list of phases has no other structure of this formula, so none was compared.", "r²SCAN binds monovalent Cu in oxides too weakly against divalent Cu and the metal, by about 0.1 eV for each Cu atom in our test against measurement. So it makes Cu₂O unstable against CuO and Cu, though the real one is stable.", "Without a U, r²SCAN can turn an insulating oxide or halide with moments into a metal.", "r²SCAN can give a metal moments that are too large, or that the real one lacks, and can choose the wrong order."], "structure": {"cell": {"a": 9.17}, "sites": [["Tl", "4a", 0, 0, 0], ["Cu", "24d", 0, 0.25, 0.25], ["Cl", "4b", 0.5, 0.5, 0.5], ["O", "32f", 0.1453, 0.1453, 0.1453]], "relaxed_in": "r²SCAN", "before_relaxation": {"source": "a calculated one, made by putting other elements into a structure from the Materials Project or the Crystallography Open Database and relaxing it with the learned potential PET-OMat", "space_group": "Fm-3m", "cell": {"a": 9.264}, "sites": [["Tl", "4a", 0, 0, 0], ["Cu", "24d", 0, 0.25, 0.25], ["Cl", "4b", 0.5, 0.5, 0.5], ["O", "32f", 0.1456, 0.1456, 0.1456]]}}, "values": {"formation_energy_eV_per_atom": -0.792, "energy_above_hull_meV_per_atom": 0, "cohesive_energy_eV_per_atom": 3.88, "band_gap_eV": 0.0, "states_at_fermi_level_per_eV_per_atom": 0.15, "unenhanced_sommerfeld_coefficient_mJ_per_K2_per_mol_of_atoms": 0.35, "density_g_per_cm3": 6.45, "volume_Å3_per_atom": 12.05, "magnetic_order": "ferrimagnetic", "kind_of_order_is_decided_in_this_method": true, "net_moment_μB_per_formula_unit": 1.99, "formation_energy_with_spin_orbit_eV_per_atom": -0.787, "band_gap_with_spin_orbit_eV": 0.0, "states_at_fermi_level_with_spin_orbit_per_eV_per_atom": 0.15, "dimensions_of_bonding": 3, "is_polar": false, "nearest_neighbours_Å": {"Cu–O": 1.9, "Tl–O": 2.31, "Cu–Cl": 3.24}, "neighbours": {"Tl": "8 O at 2.31 Å [TlO₈ cube]", "Cu": "4 O at 1.90 Å, 2 Tl at 3.24 Å, 8 Cu at 3.24 Å and 2 Cl at 3.24 Å", "Cl": "12 Cu at 3.24 Å", "O": "3 Cu at 1.90 Å and 1 Tl at 2.31 Å"}, "lowest_mixture_of_other_formulas": [{"formula": "Cu7O8Cl", "space_group": "Fm-3m", "share_of_atoms": 0.571, "formation_energy_eV_per_atom": -0.733, "structure_is_by_analogy": true}, {"formula": "TlCu2O4", "space_group": "I4_1/a", "share_of_atoms": 0.312, "formation_energy_eV_per_atom": -0.745, "structure_is_from": "our own calculations"}, {"formula": "CuO", "space_group": "C2/c", "share_of_atoms": 0.071, "formation_energy_eV_per_atom": -0.771, "structure_is_from": "the Materials Project"}, {"formula": "Tl2Cl3", "space_group": "Pnma", "share_of_atoms": 0.045, "formation_energy_eV_per_atom": -1.108, "structure_is_from": "the Materials Project"}], "energy_above_that_mixture_meV_per_atom": -36}, "notes_on_the_results": {"notes": ["Through its 8 O, Tl shares edges with 12 Cu. Through its 2 Cl and 4 O, Cu shares edges with 2 Tl and 8 Cu, and corners with 14 Cu (Cu–Cl–Cu 90 to 180°).", "The relaxed crystal is itself among the listed phases, one built by analogy with a form of Cu₆InClO₈.", "In its magnetic order, a distortion strains the crystal by up to 0.5% and shifts atoms by up to 0.03 Å, which is averaged out in the structure that is given. Before that averaging, 5/6 of Cu has 4 O (2 at 1.89 and 2 at 1.90 Å) and 1/6 has 4 O at 1.93 Å."]}, "run_times": {"relaxation_and_ground_state": ["The learned potential PET-MAD, first guess at the structure, which DFT may not use (16 atoms): 11 s on 4 vCPUs (AMD EPYC).", "r²SCAN single point, 8 runs (16 atoms): from 6 s (5×5×5 k-mesh, light settings) to 17 s (5×5×5 k-mesh, spin-polarised, light settings) on 4 vCPUs, summing to 86 s.", "r²SCAN single point, 7 runs (spin-polarised, light settings): from 5 s (16 atoms, 5×5×5 k-mesh) to 43 s (32 atoms, 108 k-points) on 16 vCPUs, summing to 3.2 min.", "r²SCAN relaxation, 10 runs (spin-polarised): from 12 s (16 atoms, 8×8×8 k-mesh, 2 steps) to 93 s (32 atoms, 96 k-points, 7 steps) on 16 vCPUs, summing to 7.7 min.", "r²SCAN single point with band energies, 2 runs (16 atoms, 8×8×8 k-mesh, spin-polarised): 38 s (bands at 18 k-points) and 81 s (bands at 176 k-points) on 16 vCPUs (Intel Xeon).", "r²SCAN single point with density of states (16 atoms, 5×5×5 k-mesh, 10×10×10 k-mesh for the density of states, spin-polarised): 47 s on 16 vCPUs (Intel Xeon).", "r²SCAN+SOC single point with density of states (16 atoms, 5×5×5 k-mesh, 10×10×10 k-mesh for the density of states): 2.1 min on 16 vCPUs (Intel Xeon).", "Together these used 4.3 vCPU-hours."]}}